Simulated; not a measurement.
{"step": "Rh(CH2CHCH2)* + H* → Rh* + CH3CHCH2*", "face": "Rh(111)", "about": "Part of a network of reactions for the thermal atomic layer deposition of Rh on itself. The slab was cut from the crystal at rev-vdW-DF2's lattice (a = 3.811 Å), and is 6.6 Å thick, with its lowest 50% of atoms held. In rev-vdW-DF2's tests of this slab with Cl, CO and an adatom, a finer k-mesh than the energies' moved an energy of adsorption by up to 0.01 eV (0.6%), a wider cell (where the site was the same) by 0.04 eV (2.1%), and more held layers by 0.06 eV (3.0%), where the percentages are of those energies' mean size. The clean slab has no moment in rev-vdW-DF2, but r²SCAN+rVV10 has a magnetic state that is 3 meV an atom lower, which isn't used.", "method": "Plane-wave PAW DFT in our DFT code. rev-vdW-DF2 made the structures and vibrations, from starts that learned potentials proposed, and r²SCAN+rVV10, optB88-vdW and RPBE are single points on those structures. optB88-vdW is close kin to rev-vdW-DF2, so their agreement shows little, and RPBE has no dispersion, so it binds large fragments too weakly. A star marks what is adsorbed. Each fragment is alone in its cell on a clean face, where a film that grows is crowded and rough. Energies are electronic, with no zero-point energy unless they say so. The slab is Rh64, with its lowest 32 atoms held, in a cell of 1.01 nm² by 25 Å, with a dipole correction. Its k-mesh is 2×2 shifted for structures and 3×3 shifted for energies, which are extrapolated from a Gaussian smearing of 0.2 eV. Each energy had a search for lower electronic states. rev-vdW-DF2's also tested for a magnet, and the other methods have spin only where it found one. Wavenumbers are with the slab held still, so by the reduced mass the stretch of a bond to one of its atoms is too low, by up to about half where that atom is much the lighter. Reactants and products are each at their lowest found, and apart, from runs that aren't among those timed here. Atoms count as bonded within 1.22 times the sum of their covalent radii plus 0.1 Å, and hollows of different stacking aren't told apart.", "search": "The learned potential PET-MAD began 64 scans, and refined the lowest, which it also tried at 24 other places. Another learned potential climbed from 32 copies of the lowest tops. DFT tried 3 of the lowest paths, and a lower one may exist. Moves between sites and conformers are taken to be faster than the step. One calculator jumped between all these structures, which is the likely cause of any warning on its trajectory's energy.", "known_errors": ["Against 15 barriers of small molecules on Ru, Rh, Ir and NiAl, derived from measurements (three are those of functionals that match molecular beams, one of them RPBE), the mean absolute error was 0.41 eV (46% of the mean size) in rev-vdW-DF2, 0.50 (55%) in r²SCAN+rVV10, 0.35 (39%) in optB88-vdW and 0.16 (18%) in RPBE. On average rev-vdW-DF2 put the 7 from the gas 0.56 eV (77%) too low, the 5 splittings on the surface 0.29 eV (31%) too low and the 3 recombinations 0.28 eV (22%) too high. In rev-vdW-DF2, 29 differences between them of over 0.2 eV (0.87 on average) were 58% off, and 86% had the right sign. So rev-vdW-DF2 missed our pass mark (0.2 eV and 25%, with differences under 50% off and 85% right in sign). RPBE met it. Trends between faces are barely tested. No measured case had a halogen, a precursor or a large ligand, or was on Mo or a silicide.", "In all 26 whole reactions that were checked against tabulated enthalpies (of metal halides, carbonyls and RuO₄), all four methods put the way from the gaseous precursor to the film too far uphill, by a mean 1.6 to 1.9 eV a molecule (47% to 57% of the mean size). Their spread doesn't show this error, and how it's shared among the steps is unknown.", "A random 162 steps were searched again on PET-MAD alone, about three times as hard and from another seed. In rev-vdW-DF2 its top was over 0.1 eV lower (about 14% of a typical barrier) in 24, and that much higher in 11. Only 10 of the lower ones were converged saddles that lead to the products, and those were at most 0.5 eV lower.", "As a test of the program alone, VASP made r²SCAN+rVV10 single points on the same structures for 1099 steps of smaller fragments without spin. Its barriers differed from our DFT code's by a mean 0.004 eV (0.6% of their mean size), and by at most 0.03."], "outcome": "The top is a saddle that was converged on DFT's forces, with a negative curvature along its mode. DFT relaxations from its two sides gave the structures before and after it. Those could stop at 0.05 eV/Å, so either may be a shelf and no true minimum. It's the highest point of a path of several stages, not all of which DFT followed.", "top_above_the_reactants_eV": {"rev-vdW-DF2": 0.74, "r²SCAN+rVV10": 0.74, "optB88-vdW": 0.68, "RPBE": 0.99, "range": "0.31 eV, 39% of their mean size (0.06 eV without RPBE)"}, "reaction_energy_eV": {"rev-vdW-DF2": 0.55, "r²SCAN+rVV10": 0.57, "optB88-vdW": 0.48, "RPBE": 0.74, "range": "0.26 eV, 44% of their mean size (0.09 eV without RPBE)", "signs": "agree"}, "rates": {"about": "By transition-state theory, at kT/h over the highest in free energy of the top and the two sides, with no tunnelling, diffusion or count of equivalent paths. Where two fragments meet, a constant is per site, and is to be multiplied by both coverages. The adsorbate's atoms vibrate harmonically on a rigid slab, with imaginary modes and those under 50 cm⁻¹ raised to that, which understates the entropy of what is loosely bound.", "°C": [200, 300, 400], "forward": {"rev-vdW-DF2_zero_point_change_to_the_top_eV": 0.08, "rev-vdW-DF2_prefactor_over_the_top_at_300_°C_per_s": "2.4e+12", "log10_rate_constant_per_s": {"rev-vdW-DF2": [3.7, 5.2, 6.3], "r²SCAN+rVV10": [3.7, 5.2, 6.3], "optB88-vdW": [4.3, 5.7, 6.7], "RPBE": [1.0, 3.0, 4.4], "range": [3.3, 2.7, 2.3], "range_without_RPBE": [0.6, 0.5, 0.4]}}, "backward": {"rev-vdW-DF2_zero_point_change_to_the_top_eV": -0.03, "rev-vdW-DF2_prefactor_over_the_top_at_300_°C_per_s": "1.5e+12", "log10_rate_constant_per_s": {"rev-vdW-DF2": [10.5, 10.8, 11.0], "r²SCAN+rVV10": [10.7, 11.0, 11.2], "optB88-vdW": [10.3, 10.7, 10.9], "RPBE": [9.9, 10.3, 10.6], "range": [0.8, 0.7, 0.6], "range_without_RPBE": [0.4, 0.3, 0.3]}}}, "in_rev-vdW-DF2": {"apart": {"Rh(CH2CHCH2)*": "Rh to 3 Rh", "H*": "H to 3 Rh", "Rh*": "Rh to 3 Rh", "CH3CHCH2*": "C to 1 Rh (×2)"}, "along_the_path": {"before": {"eV_against_the_top_on_the_structures_mesh": -0.19, "parting_Rh1–C5_Å": 2.02, "forming_C2–H10_Å": 1.1, "bonded": "Rh to 3 Rh; C to 1 Rh"}, "top": {"eV_against_the_top_on_the_structures_mesh": 0.0, "parting_Rh1–C5_Å": 2.48, "forming_C2–H10_Å": 1.1, "bonded": "Rh to 3 Rh; C to 1 Rh (×2)"}, "after": {"eV_against_the_top_on_the_structures_mesh": -0.11, "parting_Rh1–C5_Å": 3.34, "forming_C2–H10_Å": 1.1, "bonded": "Rh to 3 Rh; C to 1 Rh; C to 3 Rh"}}, "at_the_top": {"bonds_to_the_slab_Å": {"Rh1–Rh(s)": [2.44, 2.47, 2.56], "C5–Rh(s)": [2.22], "C7–Rh(s)": [2.14]}, "own_bonds_Å": {"Rh1–C5": 2.48, "C2–C5": 1.51, "Rh1–H6": 1.88, "C5–H6": 1.15, "C5–C7": 1.43}, "bader_charge_e": -0.02, "bader_charges_e": {"Rh1": 0.06, "C2": 0.03, "C5": -0.1, "C7": -0.11}, "work_function_eV": {"clean": 5.43, "with_it": 4.54}, "d_band_centre_of_the_bonded_atoms_when_clean_eV": -1.77, "largest_move_of_a_slab_atom_Å": 0.32, "wavenumbers_cm-1": "17i 63 84 102 126 179 184 195 319 374 426 729 862 892 926 962 1047 1093 1279 1295 1347 1403 1419 1429 2382 2903 2964 2972 2993 3049", "structure_Å": "Rh1 0.00 0.00 1.89; C2 1.63 -2.61 3.08; H3 2.04 -3.57 2.76; H4 1.55 -2.62 4.19; C5 0.26 -2.39 2.48; H6 -0.32 -1.52 2.95; C7 -0.63 -3.49 2.27; H8 -0.27 -4.50 2.53; H9 -1.70 -3.34 2.43; H10 2.34 -1.82 2.81; Rh(s) -1.42 -0.59 0.00; Rh(s) 1.45 -0.59 -0.02; Rh(s) 0.02 1.80 0.06; Rh(s) 0.02 -2.88 0.32"}}, "run_times": ["a search for a fragment's poses with the learned potential PET-MAD (73 atoms): 285 s on 16 vCPUs (AMD EPYC).", "a search for a step's saddles with the learned potential PET-MAD (74 atoms): 3,329 s on 16 vCPUs (AMD EPYC).", "rev-vdW-DF2 search for a saddle and its ends in our DFT code, with the learned potential PET-MAD choosing the steps, 2 runs (74 atoms): 516 to 709 s each on 16 vCPUs (AMD EPYC).", "rev-vdW-DF2 relaxation of a slab in our DFT code (64 atoms): 27 s on 16 vCPUs (AMD EPYC).", "rev-vdW-DF2 single point on a slab in our DFT code, with a search for lower electronic states, 3 runs (64 to 74 atoms): 18 to 310 s each on 16 vCPUs (AMD EPYC).", "r²SCAN+rVV10 single point on a slab in our DFT code, with a search for lower electronic states, 2 runs (64 to 74 atoms): 101 to 173 s each on 16 vCPUs (AMD EPYC).", "optB88-vdW single point on a slab in our DFT code, with a search for lower electronic states, 2 runs (64 to 74 atoms): 36 to 40 s each on 16 vCPUs (AMD EPYC).", "RPBE single point on a slab in our DFT code, with a search for lower electronic states, 2 runs (64 to 74 atoms): 29 to 40 s each on 16 vCPUs (AMD EPYC).", "searches for saddles and their ends with a learned potential, and not DFT (74 atoms): 19 s on one shared H100.", "rev-vdW-DF2 force constants of an adsorbate by finite differences in our DFT code, 2 runs (74 atoms): 385 to 587 s each on 16 vCPUs (AMD EPYC)."]}